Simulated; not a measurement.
{"formula": "ScCu2Al2", "space_group": "I4/mmm", "property": "optical response and colour of a metal", "method": {"name": "r²SCAN", "program": "dft", "known_error": "In our tests on 21 metals, its reflectance near 633 nm missed the measured one by 4 percentage points in the median, but by 19 to 28 in copper, TiN and AuAl₂, and in an earlier test by 38 in VN."}, "notes": ["The spectrum is that of independent particles, without local fields or spin–orbit coupling. The free electrons' damping isn't calculated, but taken as 0.1 eV. The transitions between bands are smeared by 0.1 eV, and their lifetimes, which would smooth peaks and dips, are left out.", "A reflectance is a flat surface's at normal incidence, and the colour is that of its mirror reflection in daylight. They and ε are means over polarisations. The film is free-standing and has that mean ε, and the sunlight is AM1.5G. The sphere is far smaller than the wavelength, and a value for a range is a mean over photon energy. The dip is the lowest clear local minimum from 390 to 750 nm, and its place is only rough.", "r²SCAN puts the filled d bands of Cu too high, so any transitions from them begin too low, in a true metal by some tenths of an eV.", "The lowest plasmon is taken as the first energy at which ε₁ rises through zero with an ε₂ under 2, or under 5 if that zero is sharp. The strongest peak of energy loss can lie far higher. Over 8 eV ε₁ often grazes zero, so the plasmon can be many eV wide, and another zero could have counted. Its energy hasn't been tested against measurement."], "values": {"unscreened_plasma_energy_of_free_electrons_eV": 5.73, "least_unscreened_plasma_energy_over_polarisations_eV": 5.1, "polarisation_of_plasmon_and_onset": "across c", "lowest_plasmon_eV": 14.78, "interband_onset_eV": null, "reflectance_percent": {"450 nm": 39, "550 nm": 40, "633 nm": 51, "650 nm": 55}, "permittivity_at_633_nm": {"ε1": -3.7, "ε2": 8.0}, "dip_in_reflectance": {"wavelength_nm": 520, "reflectance_percent": 38}, "interband_ε2": {"0.5 eV": 59, "0.75 eV": 45, "1 eV": 27, "1.25 eV": 15, "1.5 eV": 9.8, "2 eV": 7.6, "3 eV": 13, "5 eV": 9.3}, "plasmonic_quality_−ε1/ε2_at_633_nm": 0.46, "colour_CIELAB": {"L*": 70, "a*": 8, "b*": 2, "C*": 8}, "sunlight_absorbed_by_an_opaque_piece_percent": 36, "daylight_through_a_10_nm_film_percent": 44, "width_of_hyperbolic_range_eV": 0.0, "absorption_of_a_small_sphere_in_water_um2_per_um3": {"400 to 700 nm": 22, "700 to 1350 nm": 5.4}, "mean_interband_ε2_from_800_to_2500_nm": 28}, "structure": {"cell": {"a": 3.964, "c": 20.26}, "sites": [["Sc", "4e", 0, 0, 0.1261], ["Cu", "4d", 0, 0.5, 0.25], ["Cu", "4e", 0, 0, 0.4314], ["Al", "4c", 0, 0.5, 0], ["Al", "4e", 0, 0, 0.317]], "relaxed_in": "r²SCAN", "starting_structure": "a calculated one from the Alexandria database"}, "ground_state": {"method": "r²SCAN", "program": "dft", "energy_above_hull_meV_per_atom": 96, "magnetic_order": "none"}, "notes_on_the_results": {"notes": ["The free electrons' plasma energy is 5.73 eV (6.0 across c and 5.1 along c). The plasmon is given for light polarised across c, where the crystal conducts best. That polarisation's ε₁ first rises through zero at 2.25 eV, but with an ε₂ of 8.4 that is too damped to count as a plasmon. The lowest zero that is sharp, or has little loss, is the plasmon at 14.78 eV.", "Up to 8 eV, the mean ε₂ of the transitions between bands has a local peak of 14 at 3.6 eV. For light polarised across c, the ε₂ of the transitions between bands is already over 1 at 0.3 eV, the lowest energy that is looked at, so no onset is given. A clear window, in which it stays under 1 just above the plasmon, is looked for only where the plasmon lies under 5 eV.", "At 633 nm, depending on the polarisation, it reflects 53% across c and 48% along c, a contrast of 5 points.", "Between 0.5 and 5 eV, a small sphere of it in water absorbs with its most prominent peak at 2.01 eV, where its cross-section for each volume is 27 μm² per μm³ and ε is −3.2 + 7.5i for the polarisation that absorbs most. By 5 eV that cross-section has risen further, to 53. The sphere's plasmon needs ε₁ near −3.5 and a small ε₂.", "From 2.19 eV to 2.25 eV, ε₁ is negative for one polarisation and positive for another. But to count as hyperbolic it has to be larger in size than ε₂ in both, and no such range is 0.05 eV wide. Within that stretch it comes nearest at 2.22 eV, where ε is −0.30 + 8.3i across c and 0.32 + 9.4i along c."]}, "run_times": {"this_property": ["r²SCAN single point with independent-particle optics (10 atoms, 512 k-points, 117 bands, k·p interpolation between the k-points): 2.3 min on 4 vCPUs (Intel Xeon)."]}}